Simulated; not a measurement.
{"formula": "Cs2Mo3O10", "space_group": "C2/c", "property": "phonon spectrum", "method": {"name": "harmonic phonons by finite displacements in r²SCAN", "program": "The DFT code for the forces and phonopy 4.13 for the interpolation, with our own scripts for the force constants and sums", "known_error": "In our tests of r²SCAN on insulators without moments, the highest optical frequency at Γ, without any longitudinal shift, was typically 1.3% from the measured one (91 crystals) and the entropy at 298 K 1.2% (62), with nine in ten within about 6 and 4%, but one soft polar mode was 30% too low."}, "notes": ["The force constants are from frozen waves at 6 distinct wavevectors, on a superlattice that is at least 16 Å across.", "The LO–TO splitting is from Born charges and ε∞ found by perturbation theory with r²SCAN.", "The sums over the modes are given whether or not the crystal survives to each temperature, and leave out anharmonicity and thermal expansion.", "An instability between the calculated wavevectors could be missed, as could a weak one to a uniform strain.", "The Debye temperature is that of a Debye spectrum with the same mean frequency, and can lie far from the usual one, which rests on the sound waves.", "The dispersion's lines are in the reciprocal axes of the conventional cell, and run from Γ up to the wave that doubles the primitive cell. A point with * is interpolated, which is least sure for the lowest branches, and can make a real mode imaginary. At ζ = 0 the longitudinal modes have their shift for that direction.", "Wavevectors q are in the reciprocal axes of the conventional cell.", "The remaining notes are on the crystal's structure and ground state.", "In a wide-gap oxide of Ti, V, Nb, Ta, Mo or W, the gap in r²SCAN is typically 0 to 15% below the measured edge of absorption, by our tests."], "structure": {"cell": {"a": 14.548, "b": 8.536, "c": 9.506, "beta": 97.03}, "sites": [["Cs", "8f", 0.178, 0.0775, 0.1616], ["Mo", "4e", 0, 0.7684, 0.25], ["Mo", "8f", 0.1051, 0.4339, 0.5249], ["O", "8f", 0.0238, 0.4312, 0.904], ["O", "8f", 0.0473, 0.1062, 0.88], ["O", "8f", 0.1159, 0.2934, 0.684], ["O", "8f", 0.1419, 0.3137, 0.3987], ["O", "8f", 0.1927, 0.4355, 0.0789]], "relaxed_in": "r²SCAN", "starting_structure": "a measured one from the Crystallography Open Database"}, "values": {"has_imaginary_modes": false, "highest_frequency_cm-1": 983, "optical_frequencies_at_gamma_cm-1": [35, 41, 44, 47, 48, 51, 53, 56, 56, 57, 57, 60, 64, 67, 70, 76, 76, 87, 88, 89, 93, 94, 95, 107, 112, 132, 136, 148, 161, 164, 188, 197, 197, 199, 202, 207, 211, 214, 215, 223, 248, 257, 259, 264, 270, 281, 281, 311, 320, 331, 341, 344, 345, 355, 360, 366, 368, 381, 383, 472, 477, 482, 507, 538, 541, 571, 575, 583, 624, 668, 701, 722, 728, 732, 761, 905, 911, 914, 924, 924, 927, 949, 951, 953, 964, 966, 982], "frequencies_at_zone_boundary_cm-1": {"q = (1, 0, 0)": [22, 24, 36, 38, 40, 41, 44, 47, 48, 52, 52, 56, 57, 59, 60, 65, 67, 67, 78, 78, 85, 88, 91, 92, 94, 97, 109, 111, 133, 136, 149, 162, 166, 187, 196, 199, 199, 202, 207, 211, 214, 215, 223, 247, 261, 262, 267, 271, 280, 280, 314, 318, 330, 340, 341, 346, 354, 359, 368, 369, 380, 383, 472, 478, 483, 508, 540, 542, 572, 577, 595, 618, 670, 700, 716, 743, 767, 770, 904, 914, 918, 919, 927, 928, 951, 955, 962, 967, 968, 983], "q = (0, 0, 1/2)": [24, 24, 29, 29, 36, 36, 46, 46, 49, 49, 53, 53, 57, 57, 64, 64, 65, 65, 77, 77, 88, 88, 92, 92, 97, 97, 110, 110, 142, 142, 143, 143, 181, 181, 196, 196, 203, 203, 209, 209, 216, 216, 253, 253, 257, 257, 267, 267, 280, 280, 314, 314, 343, 343, 344, 344, 358, 358, 369, 369, 380, 380, 471, 471, 499, 499, 555, 555, 575, 575, 630, 630, 681, 681, 729, 729, 748, 748, 915, 915, 917, 917, 932, 932, 954, 954, 961, 961, 975, 975], "q = (1/2, 1/2, 0)": [24, 26, 27, 30, 41, 41, 43, 44, 49, 52, 56, 59, 60, 62, 63, 66, 68, 71, 74, 76, 83, 86, 90, 93, 94, 97, 107, 113, 130, 138, 148, 162, 168, 188, 192, 194, 201, 206, 207, 211, 212, 215, 226, 247, 260, 262, 267, 271, 280, 281, 312, 318, 330, 340, 342, 345, 356, 362, 366, 368, 378, 389, 472, 478, 483, 509, 539, 543, 572, 577, 589, 622, 671, 718, 721, 737, 754, 762, 904, 907, 912, 924, 931, 936, 948, 953, 956, 968, 974, 983], "q = (1, 0, 1/2)": [26, 26, 30, 30, 41, 41, 44, 44, 52, 52, 55, 55, 58, 58, 61, 61, 70, 70, 77, 77, 86, 86, 90, 90, 96, 96, 110, 110, 143, 143, 144, 144, 180, 180, 196, 196, 200, 200, 209, 209, 215, 215, 247, 247, 260, 260, 268, 268, 280, 280, 316, 316, 336, 336, 344, 344, 359, 359, 370, 370, 380, 380, 471, 471, 496, 496, 556, 556, 577, 577, 610, 610, 673, 673, 742, 742, 757, 757, 908, 908, 916, 916, 933, 933, 956, 956, 958, 958, 977, 977], "q = (1/2, 1/2, 1/2)": [30, 30, 32, 33, 38, 41, 42, 45, 46, 50, 52, 53, 54, 60, 65, 66, 68, 69, 76, 77, 84, 87, 88, 90, 96, 99, 110, 112, 141, 143, 144, 146, 180, 181, 195, 197, 199, 200, 209, 209, 217, 217, 248, 250, 259, 260, 267, 267, 279, 280, 314, 315, 333, 335, 344, 345, 359, 360, 368, 368, 382, 383, 471, 471, 496, 497, 554, 557, 575, 577, 613, 614, 670, 671, 734, 740, 752, 761, 907, 911, 915, 922, 923, 937, 952, 953, 962, 963, 976, 977]}, "dispersion_cm-1": {"(ζ, 0, 0)": {"ζ = 0": [0, 0, 0, 35, 41, 44, 47, 48, 51, 56, 56, 57, 57, 57, 61, 64, 67, 75, 76, 84, 88, 88, 89, 93, 95, 97, 107, 112, 132, 136, 149, 164, 165, 188, 197, 197, 199, 202, 207, 211, 214, 215, 223, 248, 257, 259, 266, 270, 281, 281, 311, 320, 331, 341, 344, 345, 355, 360, 366, 368, 381, 383, 473, 477, 482, 507, 541, 542, 571, 575, 597, 624, 668, 701, 722, 732, 761, 774, 911, 913, 915, 924, 924, 927, 949, 953, 964, 966, 969, 982], "ζ = 1/2*": [11, 22, 26, 37, 38, 40, 45, 47, 51, 52, 53, 55, 56, 57, 62, 65, 69, 75, 77, 81, 87, 88, 88, 94, 95, 96, 108, 112, 133, 136, 149, 163, 165, 188, 196, 198, 199, 202, 207, 210, 214, 214, 223, 248, 259, 260, 267, 271, 280, 281, 312, 319, 330, 340, 344, 345, 354, 360, 367, 368, 381, 383, 472, 478, 482, 508, 540, 542, 572, 576, 596, 621, 669, 701, 718, 739, 763, 773, 906, 914, 918, 920, 925, 928, 950, 954, 963, 967, 968, 983], "ζ = 1": [22, 24, 36, 38, 40, 41, 44, 47, 48, 52, 52, 56, 57, 59, 60, 65, 67, 67, 78, 78, 85, 88, 91, 92, 94, 97, 109, 111, 133, 136, 149, 162, 166, 187, 196, 199, 199, 202, 207, 211, 214, 215, 223, 247, 261, 262, 267, 271, 280, 280, 314, 318, 330, 340, 341, 346, 354, 359, 368, 369, 380, 383, 472, 478, 483, 508, 540, 542, 572, 577, 595, 618, 670, 700, 716, 743, 767, 770, 904, 914, 918, 919, 927, 928, 951, 955, 962, 967, 968, 983]}, "(0, ζ, 0)": {"ζ = 0": [0, 0, 0, 35, 41, 44, 47, 48, 51, 53, 56, 57, 57, 57, 61, 67, 70, 75, 76, 78, 87, 88, 89, 93, 94, 98, 107, 112, 132, 136, 148, 161, 164, 188, 197, 197, 200, 202, 207, 211, 214, 215, 223, 248, 259, 261, 264, 270, 281, 281, 311, 320, 331, 341, 344, 345, 355, 362, 366, 368, 383, 383, 472, 478, 482, 507, 538, 550, 571, 575, 583, 624, 668, 722, 727, 728, 756, 761, 905, 911, 914, 924, 927, 939, 949, 951, 953, 966, 980, 982], "ζ = 1/2*": [19, 24, 31, 33, 35, 40, 46, 50, 52, 52, 54, 55, 61, 62, 64, 67, 69, 69, 73, 78, 82, 85, 91, 93, 94, 96, 107, 113, 129, 138, 148, 163, 167, 188, 193, 194, 200, 206, 207, 211, 212, 215, 226, 247, 260, 262, 268, 270, 279, 281, 312, 318, 330, 340, 342, 345, 356, 362, 366, 368, 378, 388, 473, 478, 483, 508, 539, 544, 572, 576, 588, 622, 671, 717, 727, 739, 742, 767, 903, 909, 912, 923, 933, 936, 947, 954, 955, 968, 973, 983], "ζ = 1": [22, 24, 36, 38, 40, 41, 44, 47, 48, 52, 52, 56, 57, 59, 60, 65, 67, 67, 78, 78, 85, 88, 91, 92, 94, 97, 109, 111, 133, 136, 149, 162, 166, 187, 196, 199, 199, 202, 207, 211, 214, 215, 223, 247, 261, 262, 267, 271, 280, 280, 314, 318, 330, 340, 341, 346, 354, 359, 368, 369, 380, 383, 472, 478, 483, 508, 540, 542, 572, 577, 595, 618, 670, 700, 716, 743, 767, 770, 904, 914, 918, 919, 927, 928, 951, 955, 962, 967, 968, 983]}, "(0, 0, ζ)": {"ζ = 0": [0, 0, 0, 35, 41, 44, 48, 48, 51, 54, 56, 57, 57, 57, 61, 64, 67, 72, 75, 76, 87, 88, 89, 93, 95, 99, 107, 112, 132, 136, 148, 163, 164, 188, 197, 197, 199, 202, 211, 214, 215, 215, 248, 251, 257, 259, 266, 270, 281, 281, 311, 320, 341, 343, 344, 345, 356, 360, 366, 368, 381, 383, 476, 477, 482, 507, 541, 567, 571, 575, 624, 641, 668, 701, 722, 728, 732, 761, 911, 914, 924, 924, 927, 933, 949, 953, 963, 964, 966, 982], "ζ = 1/4*": [12, 17, 28, 34, 37, 39, 41, 48, 49, 51, 52, 54, 57, 62, 62, 63, 68, 69, 76, 79, 85, 87, 90, 94, 96, 98, 108, 112, 135, 138, 147, 153, 173, 187, 196, 197, 200, 203, 210, 212, 215, 216, 250, 252, 257, 258, 266, 269, 280, 281, 312, 318, 342, 343, 344, 345, 356, 360, 367, 369, 380, 382, 472, 474, 489, 505, 545, 563, 573, 575, 625, 637, 672, 693, 728, 729, 735, 758, 912, 914, 919, 922, 930, 933, 951, 953, 962, 962, 970, 980], "ζ = 1/2": [24, 24, 29, 29, 36, 36, 46, 46, 49, 49, 53, 53, 57, 57, 64, 64, 65, 65, 77, 77, 88, 88, 92, 92, 97, 97, 110, 110, 142, 142, 143, 143, 181, 181, 196, 196, 203, 203, 209, 209, 216, 216, 253, 253, 257, 257, 267, 267, 280, 280, 314, 314, 343, 343, 344, 344, 358, 358, 369, 369, 380, 380, 471, 471, 499, 499, 555, 555, 575, 575, 630, 630, 681, 681, 729, 729, 748, 748, 915, 915, 917, 917, 932, 932, 954, 954, 961, 961, 975, 975]}}, "density_of_states": {"bin_width_cm-1": 50, "percent_of_modes": [10, 19, 6, 6, 8, 7, 7, 7, 0, 3, 2, 4, 2, 2, 3, 2, 0, 0, 7, 6]}, "mean_frequency_cm-1": 353, "mean_frequency_by_element_cm-1": {"Cs": 56, "Mo": 277, "O": 434}, "debye_temperature_of_the_mean_frequency_K": 676, "widest_gap_cm-1": 127, "branch_groups": [{"branches": 26, "range_cm-1": [0, 101], "kinetic_energy_percent": {"Cs": 46, "O": 31, "Mo": 23}}, {"branches": 2, "range_cm-1": [107, 113], "kinetic_energy_percent": {"O": 66, "Mo": 32}}, {"branches": 20, "range_cm-1": [129, 271], "kinetic_energy_percent": {"O": 73, "Mo": 26}}, {"branches": 2, "range_cm-1": [279, 282], "kinetic_energy_percent": {"O": 51, "Mo": 49}}, {"branches": 2, "range_cm-1": [311, 321], "kinetic_energy_percent": {"O": 97}}, {"branches": 4, "range_cm-1": [330, 346], "kinetic_energy_percent": {"O": 90, "Mo": 10}}, {"branches": 4, "range_cm-1": [354, 372], "kinetic_energy_percent": {"O": 81, "Mo": 19}}, {"branches": 2, "range_cm-1": [378, 389], "kinetic_energy_percent": {"O": 80, "Mo": 20}}, {"branches": 4, "range_cm-1": [470, 509], "kinetic_energy_percent": {"O": 89, "Mo": 11}}, {"branches": 6, "range_cm-1": [538, 641], "kinetic_energy_percent": {"O": 88, "Mo": 12}}, {"branches": 6, "range_cm-1": [668, 776], "kinetic_energy_percent": {"O": 92}}, {"branches": 12, "range_cm-1": [903, 983], "kinetic_energy_percent": {"O": 86, "Mo": 14}}], "zero_point_energy_meV_per_atom": 65.6, "vibrational_free_energy_meV_per_atom": {"50 K": 65, "100 K": 60, "200 K": 44, "298 K": 20, "600 K": -90, "1000 K": -291}, "vibrational_entropy_J_per_K_mol_atoms": {"50 K": 5.0, "100 K": 10.9, "200 K": 20.2, "298 K": 27.2, "600 K": 41.9, "1000 K": 53.9}, "isochoric_heat_capacity_J_per_K_mol_atoms": {"50 K": 6.5, "100 K": 10.8, "200 K": 16.0, "298 K": 18.9, "600 K": 22.8, "1000 K": 24.1}, "isochoric_specific_heat_at_298_K_J_per_g_K": 0.398, "mean_on_site_force_constant_N_per_m": {"Cs": 29, "Mo": 836, "O": 262}, "rms_displacement_along_one_axis_at_298_K_Å": {"Cs": 0.174, "Mo": 0.141, "O": 0.187}, "rms_displacement_along_one_axis_at_0_K_Å": {"Cs": 0.051, "Mo": 0.041, "O": 0.073}, "rms_displacement_by_axis_at_298_K_Å": {"Cs": {"a": 0.173, "b": 0.193, "c": 0.154}, "Mo": {"a": 0.129, "b": 0.164, "c": 0.125}, "O": {"a": 0.174, "b": 0.212, "c": 0.169}}}, "ground_state": {"method": "r²SCAN", "program": "dft", "energy_above_hull_meV_per_atom": 0, "magnetic_order": "none"}, "notes_on_the_results": {"notes": ["The optical frequencies at Γ are without the shift of the longitudinal modes, which takes none above the highest.", "The zone's boundary is listed only where a wave doubles the cell. The softest mode there has 48% of its kinetic energy on Mo, 26% on Cs and 26% on O, and moves the atoms mostly along b."]}, "run_times": {"this_property": ["r²SCAN single point, 208 runs: from 10 s (30 atoms, 32 k-points) to 47 s (60 atoms, 16 k-points) on 16 vCPUs (AMD EPYC), summing to 87 min.", "r²SCAN DFPT permittivity and Born charges with their ground state (30 atoms, 18 k-points, further k-points of its own for the field's response): 14 s on 16 vCPUs (AMD EPYC).", "phonopy, phonon spectrum and thermal properties from given force constants (30 atoms): 7 s on 4 vCPUs (AMD EPYC).", "phonopy, phonon density of states from given force constants (30 atoms): 3 s on 4 vCPUs (AMD EPYC).", "phonopy, phonon dispersion from given force constants (30 atoms): 2 s on 4 vCPUs (AMD EPYC).", "Together these used 23 vCPU-hours."]}}